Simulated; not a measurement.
{"material": "amorphous Hf₆₀Zr₂₈Si₁₂ oxide", "nominal_atomic_percent": {"Hf": 20.0, "O": 66.67, "Si": 4.0, "Zr": 9.33}, "how_its_cells_were_made": "The learned potential PET-MAD-S 1.6 cooled 6 melts of about 100 atoms (starting temperature 4300 to 4500 K) at 94 to 98 K/ps, with its pressure corrected to DFT's, to 45% of their starting temperature, and then to 300 K in a few ps. VASP, in r²SCAN+rVV10 without spin, then relaxed each glass's atoms and volume at 0 K. Springs kept the hot anions from pairing. So fast a quench leaves more disorder than a real glass has, and the composition may really crystallise or unmix.", "cell": "Number 3 of 6. One cell's values scatter about the glass's.", "atoms_in_the_cell": {"Hf": 20, "O": 66, "Si": 4, "Zr": 9}, "structure": {"method": "A learned potential's quench, last relaxed in r²SCAN+rVV10 by our DFT code.", "cubic_cell_side_angstrom": 10.507, "positions_angstrom": {"Hf": [[2.06, 10.39, 1.05], [9.93, 10.5, 9.01], [1.08, 8.4, 6.5], [7.28, 10.3, 2.66], [4.72, 1.29, 0.64], [4.81, 7.95, 1.51], [1.79, 2.29, 8.77], [10.37, 0.04, 3.59], [3.91, 0.2, 3.76], [0.73, 7.7, 10.16], [9.81, 5.19, 1.97], [7.1, 2.75, 3.57], [5.53, 8.04, 5.57], [7.11, 3.8, 6.59], [7.04, 0.39, 6.01], [9.4, 4.46, 9.02], [7.29, 1.62, 9.08], [2.15, 7.85, 3.43], [3.44, 6.37, 8.63], [8.09, 7.71, 0.72]], "O": [[8.63, 2.98, 7.74], [3.14, 3.79, 9.17], [9.34, 8.66, 9.88], [8.55, 0.71, 10.44], [6.59, 9.1, 1.24], [5.53, 2.86, 9.99], [1.85, 7.5, 8.2], [7.91, 5.35, 7.79], [0.43, 0.78, 1.75], [7.12, 7.75, 9.31], [10.09, 6.37, 8.85], [0.31, 8.62, 4.36], [2.16, 6.08, 0.0], [7.65, 4.6, 4.76], [1.2, 5.94, 2.63], [3.53, 6.57, 2.26], [6.27, 6.63, 1.34], [0.19, 3.37, 2.57], [2.03, 10.01, 3.27], [6.09, 4.51, 2.75], [6.52, 9.26, 7.08], [4.26, 7.88, 10.11], [7.57, 7.36, 5.99], [9.96, 8.96, 7.47], [5.6, 3.32, 5.09], [10.02, 7.06, 1.16], [8.09, 2.21, 5.38], [10.31, 4.04, 5.36], [5.08, 5.32, 9.83], [10.13, 6.82, 6.07], [2.96, 5.14, 7.06], [5.85, 0.29, 9.75], [8.0, 3.25, 10.13], [3.23, 1.76, 7.23], [2.25, 9.95, 6.05], [5.27, 4.08, 7.57], [8.27, 3.77, 2.07], [1.83, 8.39, 1.37], [2.4, 4.22, 4.76], [0.19, 1.86, 9.88], [8.36, 0.46, 7.78], [10.36, 4.23, 0.31], [3.25, 1.53, 2.21], [4.22, 9.99, 1.57], [2.11, 7.03, 5.28], [8.91, 9.09, 2.55], [0.61, 3.81, 7.81], [8.83, 10.16, 5.03], [4.7, 7.39, 7.41], [6.17, 0.89, 4.07], [0.56, 1.56, 4.6], [4.71, 10.34, 5.75], [6.27, 1.77, 1.81], [8.16, 6.45, 3.16], [8.25, 5.67, 0.23], [8.66, 1.3, 2.84], [4.11, 8.56, 3.82], [6.3, 1.83, 7.25], [3.31, 1.87, 4.67], [5.64, 6.38, 4.49], [3.81, 9.91, 8.19], [6.78, 8.95, 4.18], [2.85, 4.05, 1.76], [0.6, 1.09, 7.55], [2.92, 1.23, 10.17], [1.17, 9.7, 9.83]], "Si": [[2.44, 5.57, 1.55], [4.72, 3.93, 9.08], [6.83, 5.6, 3.77], [3.48, 0.15, 6.84]], "Zr": [[6.65, 4.63, 0.74], [1.1, 5.29, 6.11], [5.48, 8.96, 8.82], [10.05, 2.31, 6.25], [3.86, 3.4, 5.97], [8.55, 7.37, 7.86], [8.78, 8.03, 4.55], [9.55, 2.28, 1.06], [2.0, 2.9, 3.26]]}}, "density": {"method": "The volume that VASP's r²SCAN+rVV10 gave after the learned potential's quench.", "known_error": "It was 4% from the measured density (root mean square) in 45 oxide glasses and dense films.", "g_per_cm3": 7.96}, "thermal_conductivity": {"method": "Calculated by the harmonic theory of Allen and Feldman, in r²SCAN+rVV10 without spin, by our plane-wave PAW DFT code. That relaxed the cell's atoms again at its volume, to 0.003 eV/Å, and found its force constants by perturbation theory, at 500 eV and Γ. They were interpolated to 4×4×4 wavevectors, with the long-ranged forces of the Born charges. A mode's diffusivity sums its couplings to the others by the heat flux, and we gave that sum's delta function a Gaussian's standard deviation of 1.2 meV, which is four spacings of the lower half of the modes. The modes have Bose–Einstein statistics, and the structure is frozen at every temperature. Anharmonicity, the long free paths of sound waves, any electrons' heat and a film's interfaces are left out.", "known_error": "It usually reads low, and it failed its check on films. For about 55 bulk oxide glasses at room temperature, it gave a median 0.8 of the measured value, and 0.65 to 1.1 for eight in ten. About a quarter of those were measured as diffusivities, which we multiplied by our own heat capacities. For 19 oxide and nitride films the median was 0.8 too, but that range was 0.5 to 1.6, and it predicted the changes between one laboratory's films no better than assuming none. In–Zn and In–Ga–Zn oxides read 0.45 to 0.75, and no oxide of Hf or Zr could be checked. Other temperatures are nearly unchecked, and the cold values can be much lower still, as Si₃N₄'s was at 100 K.", "at_300_k_w_per_m_k": 0.869, "along_x_y_and_z_at_300_k_w_per_m_k": [0.83, 0.926, 0.851], "by_temperature_w_per_m_k": {"100 K": 0.397, "150 K": 0.569, "200 K": 0.702, "250 K": 0.799, "300 K": 0.869, "400 K": 0.956, "500 K": 1.0, "600 K": 1.03}}, "dielectric_response": {"method": "Perturbation theory in r²SCAN+rVV10 by our DFT code, on a shifted 2×2×2 mesh, with the ions' part from the harmonic modes at Γ. One soft mode can dominate that part in a cell.", "known_error": "These weren't themselves checked against measurements. In 356 oxide cells both constants were a median 2% above those of a method in VASP, whose static constant erred by about 25% against measured oxides. That one was 1.6 to 1.8 times too high for five of nine films with much La or Zr, and only 0.4 to 0.6 of the four highest measured constants, those of Nb₂O₅, SrTa₂O₆, LaLuO₃ and a bismuth borate.", "electronic_dielectric_constant": 4.43, "static_dielectric_constant": 19.8, "mean_born_charges_e": {"Hf": 5.02, "O": -2.43, "Si": 3.56, "Zr": 5.11}}, "run_times": ["r²SCAN+rVV10 relaxation, perturbation theory with a field and Allen–Feldman sums in our DFT code (99 atoms): 514 s on 16 vCPUs (AMD EPYC)."]}